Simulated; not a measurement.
{"formula": "AuIn", "space_group": "Pnma", "property": "relaxed structure and formation energy", "method": {"name": "r²SCAN", "program": "dft", "known_error": "On alloys and other crystals with few anions or none in our tests, it missed measured formation enthalpies by 0.05 eV per atom and volumes by 1.5% on average. Its competing phases and elements may have used any of our builds. Put on one zero, their energies agreed within 0.13 meV per atom in nine of ten, but about one magnetic run in fifty ended in another state."}, "notes": ["The values with spin–orbit coupling rest on a further run, with no atom moved. All the others leave it out.", "The hull is built from a list of measured and predicted phases of these elements, in the same method. Most of those were relaxed by a learned potential and then loosely by DFT, which in a few left the potential's cell as it was.", "In our tests the cohesive energies of 22 transition metals missed by 0.4 eV per atom on average, and a compound carries its elements' errors in proportion.", "The states at the Fermi level are averaged over about 0.1 eV.", "The formation energy is relative to fcc Au and tetragonal In."], "values": {"formation_energy_eV_per_atom": -0.264, "energy_above_hull_meV_per_atom": 16, "cohesive_energy_eV_per_atom": 3.18, "band_gap_eV": 0.0, "states_at_fermi_level_per_eV_per_atom": 0.28, "unenhanced_sommerfeld_coefficient_mJ_per_K2_per_mol_of_atoms": 0.66, "density_g_per_cm3": 12.18, "volume_Å3_per_atom": 21.26, "magnetic_order": "none", "formation_energy_with_spin_orbit_eV_per_atom": -0.271, "band_gap_with_spin_orbit_eV": 0.0, "states_at_fermi_level_with_spin_orbit_per_eV_per_atom": 0.28, "dimensions_of_bonding": 3, "is_polar": false, "nearest_neighbours_Å": {"Au–In": 2.81}, "neighbours": {"Au": "6 In at 2.81 to 2.91 Å and 2 Au at 2.95 Å", "In": "6 Au at 2.81 to 2.91 Å and 2 In at 3.40 Å"}, "lowest_mixture_of_other_formulas": [{"formula": "Au3In4", "space_group": "C2/m", "share_of_atoms": 0.583, "formation_energy_eV_per_atom": -0.29, "structure_is_from": "Alexandria"}, {"formula": "Au3In2", "space_group": "P-3m1", "share_of_atoms": 0.417, "formation_energy_eV_per_atom": -0.217, "structure_is_from": "the Materials Project"}], "energy_above_that_mixture_meV_per_atom": -5}, "measured": ["Measured on AuIn (phase not stated): band gap 0 eV (a metal, no gap).", "Measured on AuIn (phase not stated): formation enthalpy -10.8 kcal/mol (298.15 K).", "Measured on AuIn (phase not stated): formation enthalpy -10.8 kcal/mol, or -0.234 eV/atom (298.15 K)."], "structure": {"cell": {"a": 6.933, "b": 3.937, "c": 6.23}, "sites": [["Au", "4c", 0.0188, 0.25, 0.1751], ["In", "4c", 0.182, 0.25, 0.5922]], "relaxed_in": "r²SCAN", "before_relaxation": {"source": "a calculated one from the Alexandria database", "space_group": "Pnma", "cell": {"a": 7.401, "b": 3.728, "c": 6.401}, "sites": [["Au", "4c", 0.0165, 0.25, 0.1787], ["In", "4c", 0.188, 0.25, 0.5795]]}}, "notes_on_the_results": {"notes": ["DFT reaches this structure both by itself and after a learned potential has taken the relaxation's first steps. No distortion of lower symmetry was looked for, except any that an order of spins or orbitals brings, so the crystal may be unstable against one.", "The crystal lies 16 meV per atom above another structure of this formula, one from our own calculations in space group Cmcm. That structure has a formation energy of −0.280 eV per atom and 22.4 Å³ per atom, and is listed with 4 atoms in its primitive cell. On its own mesh of k-points, that structure's gap is zero in r²SCAN.", "The relaxed crystal is itself among the listed phases, one built by analogy with a form of AuGa.", "No lower state came from starting with parallel spins."]}, "run_times": {"relaxation_and_ground_state": ["The learned potential PET-MAD, first guess at the structure, which DFT may not use (8 atoms): 12 s on 4 vCPUs (Intel Xeon).", "r²SCAN single point, 6 runs (8 atoms): from 11 s (192 k-points, light settings) to 29 s (192 k-points, spin-polarised, light settings) on 4 vCPUs (Intel Xeon), summing to 1.9 min.", "r²SCAN relaxation, 2 runs (8 atoms): 13 s (224 k-points, 11 steps) and 16 s (540 k-points, 9 steps) on 16 vCPUs (AMD EPYC).", "r²SCAN relaxation (8 atoms, 90 k-points, 5 steps): 10 s on 4 vCPUs (AMD EPYC).", "r²SCAN single point with band energies (8 atoms, 280 k-points, bands at 238 k-points): 9 s on 16 vCPUs (AMD EPYC).", "r²SCAN single point with density of states (8 atoms, 128 k-points, 1,024-point k-mesh for the density of states): 10 s on 16 vCPUs (AMD EPYC).", "r²SCAN+SOC single point with density of states (8 atoms, 128 k-points, 1,024-point k-mesh for the density of states): 23 s on 16 vCPUs (AMD EPYC).", "Together these used 28 vCPU-minutes."]}}